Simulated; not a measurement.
{"material": "amorphous Ti₀.₇Sc₀.₃O₁.₈₅ on In₂AsP", "family": "amorphous insulators on silicon, germanium and other cubic channels", "design": {"channel": "In2AsP", "host": "Ti", "guest": "Sc", "share": 0.3, "nitrogen": 0}, "what": "one periodic stack of amorphous Ti₀.₇Sc₀.₃O₁.₈₅ and In₂AsP(001), with two interfaces", "formula": "In48Sc16Ti37As20O110P20", "method": "A stack is periodic, with two abrupt interfaces on In₂AsP(001), and has no native oxide, interlayer, hydrogen or fixed charge. Both of the channel's faces end in In. The insulator has just enough extra anions to take the electrons of the faces' cut bonds. The channel is an unstrained, ordered cell of eight atoms, and not a random alloy. The insulator was melted and quenched between the faces by the learned potential PET-MAD, with every mass set to 25 u, under restraints that keep the channel whole, its back bonds free of anions, the anions apart and the film unpolarised. Then r²SCAN relaxed it for up to about eight steps at one k-point, with the channel's inner planes held, and lined up the two sides by the potentials at their atoms. The insulator's edges are medians over 6 cells of the glass alone, which PET-MAD quenched and r²SCAN relaxed. They are from PBE0 with 1/ε∞ of exact exchange, in one snapshot of PET-MAD's zero-point and 300 K vibrations. The channel's edges are HSE06's at r²SCAN's lattice, with the valence edge raised as spin–orbit coupling raises r²SCAN's. The code is our DFT code, but for the channel's lattice and spin–orbit shift and the glass's ε∞, which are VASP's.", "check_against_measurements": {"summary": "This method failed its check, against internal photoemission from one group on 12 channels and photoemission from seven groups on silicon. Between channels, a change in the insulator's conduction edge over the channel's valence edge was 0.68 eV off (root mean square), where 0.5 was allowed and predicting no change gives 0.70. A change of insulator was 0.69 eV off for electrons, against 0.64, and 0.87 for holes, against 0.92. Without silica, both were about twice as far off as predicting no change. Against internal photoemission, the conduction edges of insulators other than silica lay 0.5 eV too low on silicon, on average, and 0.5 eV too high on germanium. Barriers for holes were 0.7 eV too high on average, and Al₂O₃'s and HfO₂'s on silicon 0.9 to 2.3 eV too high. Nine of the alloy channels weren't compared, SiGe among them. The channel's gap, which the barrier for electrons subtracts, is unchecked, as are the density, the permittivity and the bonds.", "properties": {}}, "caveats": ["The potential feels no long-range field, and it sets where the ions near the interface end up, and so the interface's dipole. Melting eight pairs again in r²SCAN moved their mean barriers by up to 0.7 eV, and the standard errors leave that out.", "A stack has a gap if r²SCAN gives it over 0.3 eV at its one k-point. The others are averaged in, and the mean is unsound if they are the majority.", "By our own rule, a cell is partly crystallised if its cations' strongest Bragg peak is over half a perfect crystal's. Glassy ones have 0.15 to 0.4 of it, and some lie between.", "The hybrid's gaps of these glasses can miss those of real films by about 2 eV either way. Silica's is 9.9 eV against a measured 8.9 (Afanas'ev and Stesmans, 2000)."], "this_stack": {"electron_barrier_ev": 1.776, "hole_barrier_ev": 2.361, "r2scan_gap_at_one_k_point_ev": 1.447}, "mean_of_all_stacks": {"electron_barrier_ev": 1.786, "hole_barrier_ev": 2.351, "percent_with_a_gap": 100.0}, "partly_crystallised": false, "strongest_bragg_peak_of_the_cations": 0.192, "mean_atom_of_the_channel_faces": {"bonds_to_insulator_anions": 2.375, "bonds_to_insulator_cations": 0.125, "bonds_along_the_face": 0.0, "share_with_under_four_bonds": 0.0}, "largest_force_left_ev_angstrom": 0.205, "quench_ps": 14.4, "structure_from_learned_potential": {"lattice_angstrom": [[12.012, 0.0, 0.0], [0.0, 12.012, 0.0], [0.0, 0.0, 32.706]], "sites_fractional": [["In", 0.0248, 0.0277, 0.47], ["In", 0.2578, 0.264, 0.4585], ["In", 0.0125, 0.5052, 0.4495], ["In", 0.2326, 0.7404, 0.4707], ["In", 0.5232, 0.0067, 0.4568], ["In", 0.7695, 0.3156, 0.4596], ["In", 0.4967, 0.4899, 0.4625], ["In", 0.7136, 0.7251, 0.4483], ["P", 0.1318, 0.3719, 0.4101], ["As", 0.3797, 0.1256, 0.4151], ["P", 0.1256, 0.881, 0.4218], ["As", 0.359, 0.6208, 0.4173], ["P", 0.6158, 0.3727, 0.4085], ["As", 0.8762, 0.1378, 0.4224], ["P", 0.6269, 0.8827, 0.4075], ["As", 0.8697, 0.6247, 0.4093], ["In", 0.0008, 0.2445, 0.3682], ["In", 0.2455, 0.9969, 0.3697], ["In", 0.0084, 0.7583, 0.3693], ["In", 0.2479, 0.5032, 0.3659], ["In", 0.5024, 0.2453, 0.3652], ["In", 0.7568, 0.0115, 0.3683], ["In", 0.4938, 0.7429, 0.3694], ["In", 0.7392, 0.4955, 0.3647], ["P", 0.125, 0.125, 0.3213], ["As", 0.375, 0.375, 0.3213], ["P", 0.125, 0.625, 0.3213], ["As", 0.375, 0.875, 0.3213], ["P", 0.625, 0.125, 0.3213], ["As", 0.875, 0.375, 0.3213], ["P", 0.625, 0.625, 0.3213], ["As", 0.875, 0.875, 0.3213], ["In", 0.004, 0.0, 0.2754], ["In", 0.246, 0.25, 0.2754], ["In", 0.004, 0.5, 0.2754], ["In", 0.246, 0.75, 0.2754], ["In", 0.504, 0.0, 0.2754], ["In", 0.746, 0.25, 0.2754], ["In", 0.504, 0.5, 0.2754], ["In", 0.746, 0.75, 0.2754], ["P", 0.125, 0.375, 0.2295], ["As", 0.375, 0.125, 0.2295], ["P", 0.125, 0.875, 0.2295], ["As", 0.375, 0.625, 0.2295], ["P", 0.625, 0.375, 0.2295], ["As", 0.875, 0.125, 0.2295], ["P", 0.625, 0.875, 0.2295], ["As", 0.875, 0.625, 0.2295], ["In", 0.004, 0.25, 0.1836], ["In", 0.246, 0.0, 0.1836], ["In", 0.004, 0.75, 0.1836], ["In", 0.246, 0.5, 0.1836], ["In", 0.504, 0.25, 0.1836], ["In", 0.746, 0.0, 0.1836], ["In", 0.504, 0.75, 0.1836], ["In", 0.746, 0.5, 0.1836], ["P", 0.125, 0.125, 0.1377], ["As", 0.375, 0.375, 0.1377], ["P", 0.125, 0.625, 0.1377], ["As", 0.375, 0.875, 0.1377], ["P", 0.625, 0.125, 0.1377], ["As", 0.875, 0.375, 0.1377], ["P", 0.625, 0.625, 0.1377], ["As", 0.875, 0.875, 0.1377], ["In", 0.0054, 1.0, 0.0919], ["In", 0.2465, 0.2521, 0.091], ["In", 0.0083, 0.4967, 0.0903], ["In", 0.2481, 0.7508, 0.0918], ["In", 0.4996, 0.0055, 0.0904], ["In", 0.7419, 0.2508, 0.0903], ["In", 0.5025, 0.5083, 0.0876], ["In", 0.7561, 0.7356, 0.0927], ["P", 0.1292, 0.3737, 0.0422], ["As", 0.381, 0.144, 0.0406], ["P", 0.1331, 0.8824, 0.0463], ["As", 0.3843, 0.6507, 0.043], ["P", 0.635, 0.3833, 0.0412], ["As", 0.8701, 0.1192, 0.0453], ["P", 0.6227, 0.8612, 0.0531], ["As", 0.8954, 0.6293, 0.041], ["In", 0.003, 0.2404, 0.9996], ["In", 0.2258, 0.036, 0.0018], ["In", 0.0348, 0.7565, 0.9933], ["In", 0.2535, 0.5174, 0.0024], ["In", 0.5045, 0.28, 0.9906], ["In", 0.7775, 0.9431, 0.0116], ["In", 0.5284, 0.78, 0.9887], ["In", 0.7914, 0.4784, 0.9977], ["Ti", 0.7206, 0.0289, 0.7995], ["Ti", 0.9081, 0.8873, 0.7613], ["Ti", 0.7009, 0.4417, 0.7222], ["Ti", 0.7599, 0.7131, 0.6819], ["Sc", 0.8631, 0.3704, 0.9103], ["O", 0.9841, 0.245, 0.5384], ["O", 0.955, 0.4311, 0.8629], ["O", 0.824, 0.6339, 0.6449], ["O", 0.4862, 0.0493, 0.8964], ["Ti", 0.6583, 0.8856, 0.6222], ["O", 0.4683, 0.1261, 0.551], ["O", 0.9235, 0.305, 0.803], ["O", 0.0512, 0.9963, 0.5346], ["Ti", 0.9486, 0.8892, 0.6573], ["Sc", 0.8118, 0.8739, 0.9206], ["O", 0.14, 0.6853, 0.8718], ["O", 0.0064, 0.7529, 0.6552], ["O", 0.5538, 0.9926, 0.6329], ["Ti", 0.7152, 0.9243, 0.5278], ["Ti", 0.8357, 0.4481, 0.815], ["O", 0.813, 0.096, 0.8366], ["O", 0.5528, 0.4086, 0.7328], ["Sc", 0.17, 0.9176, 0.5774], ["O", 0.8743, 0.7576, 0.7269], ["O", 0.938, 0.8031, 0.8745], ["Ti", 0.0783, 0.0609, 0.7329], ["O", 0.2077, 0.8049, 0.7988], ["Ti", 0.4788, 0.5317, 0.6079], ["O", 0.9751, 0.7471, 0.7991], ["Sc", 0.2009, 0.1616, 0.6369], ["O", 0.4346, 0.6728, 0.5927], ["O", 0.6311, 0.7624, 0.6514], ["Sc", 0.4704, 0.0986, 0.8372], ["O", 0.4291, 0.0521, 0.7069], ["Ti", 0.0919, 0.7933, 0.8381], ["O", 0.9198, 0.0118, 0.9123], ["O", 0.0955, 0.6262, 0.4826], ["O", 0.1534, 0.1505, 0.4911], ["O", 0.4634, 0.5028, 0.662], ["O", 0.9009, 0.3583, 0.9708], ["Ti", 0.1407, 0.6898, 0.6591], ["Ti", 0.6366, 0.1885, 0.545], ["Ti", 0.6825, 0.2505, 0.6463], ["Ti", 0.4626, 0.5209, 0.937], ["O", 0.8551, 0.9426, 0.5075], ["O", 0.5701, 0.5185, 0.8881], ["Ti", 0.2068, 0.4421, 0.7821], ["O", 0.3757, 0.4163, 0.5933], ["Ti", 0.92, 0.3833, 0.542], ["O", 0.6703, 0.4582, 0.4839], ["O", 0.6816, 0.1636, 0.7721], ["Ti", 0.6485, 0.4503, 0.5379], ["O", 0.0354, 0.4754, 0.5562], ["O", 0.2524, 0.0185, 0.9365], ["O", 0.453, 0.9207, 0.5046], ["Sc", 0.5767, 0.2892, 0.7825], ["O", 0.7953, 0.4895, 0.5534], ["Ti", 0.8387, 0.7525, 0.8397], ["O", 0.7064, 0.4142, 0.7871], ["Sc", 0.3779, 0.3451, 0.6562], ["O", 0.7332, 0.2478, 0.9075], ["O", 0.2067, 0.3383, 0.6425], ["Ti", 0.9311, 0.9079, 0.5577], ["O", 0.9723, 0.1673, 0.734], ["O", 0.553, 0.2613, 0.845], ["O", 0.797, 0.8767, 0.6581], ["O", 0.6714, 0.8841, 0.9614], ["Sc", 0.3923, 0.2851, 0.5487], ["O", 0.3927, 0.43, 0.9784], ["O", 0.062, 0.5733, 0.7004], ["O", 0.0828, 0.1034, 0.9731], ["O", 0.3169, 0.0271, 0.8485], ["O", 0.3343, 0.5935, 0.924], ["O", 0.9564, 0.7658, 0.5553], ["O", 0.3419, 0.8929, 0.5762], ["Ti", 0.1153, 0.171, 0.5474], ["Ti", 0.8272, 0.1196, 0.8898], ["O", 0.3672, 0.1667, 0.635], ["Ti", 0.0234, 0.2988, 0.8443], ["O", 0.7814, 0.9246, 0.5802], ["O", 0.5571, 0.323, 0.5482], ["O", 0.1177, 0.8273, 0.9416], ["Ti", 0.3589, 0.9524, 0.9077], ["O", 0.1293, 0.3774, 0.7408], ["Sc", 0.1932, 0.4395, 0.587], ["O", 0.3906, 0.6454, 0.7467], ["O", 0.5605, 0.661, 0.4642], ["O", 0.545, 0.624, 0.9622], ["O", 0.5826, 0.8707, 0.5681], ["O", 0.6433, 0.0533, 0.5086], ["O", 0.2131, 0.0833, 0.7684], ["O", 0.1757, 0.7906, 0.5341], ["Ti", 0.4925, 0.112, 0.6615], ["O", 0.3589, 0.4376, 0.7758], ["O", 0.2066, 0.0775, 0.5823], ["O", 0.5334, 0.2731, 0.6447], ["O", 0.6246, 0.5012, 0.5993], ["O", 0.947, 0.232, 0.8908], ["O", 0.1527, 0.3763, 0.8262], ["O", 0.159, 0.5928, 0.7753], ["O", 0.3663, 0.7175, 0.5146], ["Sc", 0.9855, 0.6344, 0.7491], ["O", 0.0021, 0.3598, 0.678], ["O", 0.6422, 0.1483, 0.6863], ["O", 0.5862, 0.9975, 0.8173], ["O", 0.2865, 0.4777, 0.7003], ["Sc", 0.7815, 0.4946, 0.6167], ["O", 0.7347, 0.7377, 0.886], ["O", 0.4575, 0.9113, 0.9528], ["O", 0.201, 0.7667, 0.6153], ["O", 0.4375, 0.1786, 0.7818], ["O", 0.7968, 0.8716, 0.8065], ["Ti", 0.1762, 0.0391, 0.8238], ["O", 0.7797, 0.5264, 0.9337], ["Ti", 0.6187, 0.3379, 0.8867], ["O", 0.8744, 0.3541, 0.6024], ["O", 0.714, 0.0163, 0.9053], ["O", 0.152, 0.6314, 0.9692], ["Sc", 0.081, 0.982, 0.9236], ["O", 0.802, 0.9955, 0.748], ["O", 0.7426, 0.4221, 0.866], ["Ti", 0.4138, 0.5038, 0.7283], ["Ti", 0.4583, 0.9687, 0.5561], ["Sc", 0.9623, 0.3363, 0.7414], ["Sc", 0.5308, 0.7126, 0.5214], ["O", 0.3158, 0.8106, 0.9008], ["Ti", 0.3047, 0.7192, 0.5671], ["Ti", 0.585, 0.0122, 0.9392], ["O", 0.8048, 0.5983, 0.8352], ["O", 0.8356, 0.1806, 0.6603], ["O", 0.1158, 0.932, 0.8616], ["O", 0.1564, 0.5455, 0.6358], ["Ti", 0.9448, 0.2655, 0.6386], ["O", 0.0309, 0.9661, 0.7817], ["O", 0.1122, 0.1586, 0.8417], ["O", 0.8009, 0.3201, 0.7273], ["O", 0.2262, 0.5886, 0.5611], ["O", 0.7169, 0.3982, 0.6642], ["O", 0.1987, 0.7472, 0.709], ["Ti", 0.2169, 0.7039, 0.9199], ["O", 0.048, 0.1913, 0.6113], ["O", 0.585, 0.1245, 0.973], ["O", 0.991, 0.9471, 0.7068], ["O", 0.9087, 0.4051, 0.4847], ["O", 0.3809, 0.3482, 0.4917], ["Ti", 0.3442, 0.1432, 0.7389], ["O", 0.69, 0.7871, 0.5076], ["O", 0.9133, 0.4983, 0.768], ["O", 0.5272, 0.5464, 0.5331], ["O", 0.3524, 0.2654, 0.7106], ["Ti", 0.7114, 0.5778, 0.8877], ["Sc", 0.7888, 0.1501, 0.7211], ["Ti", 0.1383, 0.4467, 0.6828], ["O", 0.0095, 0.941, 0.6098], ["O", 0.216, 0.2887, 0.5549], ["Ti", 0.2512, 0.7076, 0.7581], ["O", 0.7135, 0.5912, 0.7148], ["O", 0.8895, 0.8502, 0.9748], ["O", 0.5335, 0.3525, 0.9319], ["Sc", 0.0727, 0.648, 0.5415], ["O", 0.1707, 0.0911, 0.6906], ["O", 0.7475, 0.2693, 0.5212], ["O", 0.6884, 0.1771, 0.5953]]}, "structure_after_r2scan": {"lattice_angstrom": [[12.012, 0.0, 0.0], [0.0, 12.012, 0.0], [0.0, 0.0, 32.706]], "sites_fractional": [["In", 0.0152, 0.019, 0.4738], ["In", 0.245, 0.2505, 0.4619], ["In", 0.0082, 0.4941, 0.4522], ["In", 0.2264, 0.731, 0.4745], ["In", 0.519, 0.0023, 0.4574], ["In", 0.7607, 0.3118, 0.4626], ["In", 0.5182, 0.4973, 0.448], ["In", 0.7232, 0.738, 0.4454], ["P", 0.1291, 0.3657, 0.4117], ["As", 0.3755, 0.1231, 0.4166], ["P", 0.1248, 0.877, 0.4243], ["As", 0.3549, 0.6212, 0.4172], ["P", 0.6293, 0.3652, 0.4031], ["As", 0.8745, 0.1354, 0.4243], ["P", 0.6239, 0.8859, 0.4054], ["As", 0.8756, 0.6236, 0.4107], ["In", 0.9979, 0.2414, 0.3691], ["In", 0.2435, 0.9943, 0.3707], ["In", 0.0108, 0.7589, 0.3698], ["In", 0.2438, 0.4985, 0.3667], ["In", 0.4968, 0.2404, 0.3653], ["In", 0.7586, 0.0144, 0.3684], ["In", 0.492, 0.7421, 0.3691], ["In", 0.7469, 0.5013, 0.3637], ["P", 0.125, 0.125, 0.3213], ["As", 0.375, 0.375, 0.3213], ["P", 0.125, 0.625, 0.3213], ["As", 0.375, 0.875, 0.3213], ["P", 0.625, 0.125, 0.3213], ["As", 0.875, 0.375, 0.3213], ["P", 0.625, 0.625, 0.3213], ["As", 0.875, 0.875, 0.3213], ["In", 0.004, 0.0, 0.2754], ["In", 0.246, 0.25, 0.2754], ["In", 0.004, 0.5, 0.2754], ["In", 0.246, 0.75, 0.2754], ["In", 0.504, 0.0, 0.2754], ["In", 0.746, 0.25, 0.2754], ["In", 0.504, 0.5, 0.2754], ["In", 0.746, 0.75, 0.2754], ["P", 0.125, 0.375, 0.2295], ["As", 0.375, 0.125, 0.2295], ["P", 0.125, 0.875, 0.2295], ["As", 0.375, 0.625, 0.2295], ["P", 0.625, 0.375, 0.2295], ["As", 0.875, 0.125, 0.2295], ["P", 0.625, 0.875, 0.2295], ["As", 0.875, 0.625, 0.2295], ["In", 0.004, 0.25, 0.1836], ["In", 0.246, 0.0, 0.1836], ["In", 0.004, 0.75, 0.1836], ["In", 0.246, 0.5, 0.1836], ["In", 0.504, 0.25, 0.1836], ["In", 0.746, 0.0, 0.1836], ["In", 0.504, 0.75, 0.1836], ["In", 0.746, 0.5, 0.1836], ["P", 0.125, 0.125, 0.1377], ["As", 0.375, 0.375, 0.1377], ["P", 0.125, 0.625, 0.1377], ["As", 0.375, 0.875, 0.1377], ["P", 0.625, 0.125, 0.1377], ["As", 0.875, 0.375, 0.1377], ["P", 0.625, 0.625, 0.1377], ["As", 0.875, 0.875, 0.1377], ["In", 0.0029, 0.0016, 0.092], ["In", 0.2457, 0.252, 0.091], ["In", 0.0066, 0.4976, 0.0904], ["In", 0.2472, 0.7512, 0.0921], ["In", 0.4992, 0.0055, 0.091], ["In", 0.7412, 0.2508, 0.0906], ["In", 0.5011, 0.5084, 0.0882], ["In", 0.756, 0.7355, 0.0933], ["P", 0.1254, 0.3719, 0.0428], ["As", 0.3779, 0.1395, 0.0414], ["P", 0.1288, 0.8803, 0.0472], ["As", 0.382, 0.6485, 0.0433], ["P", 0.6306, 0.3815, 0.0423], ["As", 0.8639, 0.1154, 0.0455], ["P", 0.618, 0.8571, 0.0548], ["As", 0.8915, 0.6287, 0.0411], ["In", 0.9981, 0.2367, 0.0013], ["In", 0.2201, 0.0329, 0.0034], ["In", 0.0309, 0.7547, 0.9942], ["In", 0.2493, 0.5143, 0.0033], ["In", 0.5, 0.2748, 0.9931], ["In", 0.772, 0.9372, 0.0127], ["In", 0.5255, 0.7718, 0.9905], ["In", 0.7856, 0.4762, 0.9994], ["Ti", 0.7117, 0.016, 0.8028], ["Ti", 0.8958, 0.873, 0.7632], ["Ti", 0.6918, 0.426, 0.7256], ["Ti", 0.7511, 0.696, 0.6834], ["Sc", 0.8566, 0.3637, 0.9132], ["O", 0.9777, 0.2385, 0.5421], ["O", 0.9505, 0.4254, 0.8659], ["O", 0.8175, 0.6168, 0.6471], ["O", 0.4796, 0.0473, 0.9011], ["Ti", 0.6505, 0.8676, 0.6236], ["O", 0.4582, 0.1116, 0.5533], ["O", 0.9162, 0.2954, 0.8072], ["O", 0.0464, 0.9839, 0.5381], ["Ti", 0.938, 0.8741, 0.66], ["Sc", 0.8057, 0.8675, 0.922], ["O", 0.1325, 0.6807, 0.8731], ["O", 0.999, 0.7397, 0.6584], ["O", 0.5487, 0.9715, 0.6387], ["Ti", 0.7101, 0.9259, 0.5296], ["Ti", 0.8277, 0.4374, 0.8178], ["O", 0.8062, 0.085, 0.8386], ["O", 0.5452, 0.3928, 0.7369], ["Sc", 0.1631, 0.9024, 0.5804], ["O", 0.8647, 0.743, 0.7287], ["O", 0.9294, 0.7976, 0.8762], ["Ti", 0.0667, 0.047, 0.7364], ["O", 0.1982, 0.7937, 0.8003], ["Ti", 0.4628, 0.5201, 0.6186], ["O", 0.9645, 0.7361, 0.8013], ["Sc", 0.1906, 0.1491, 0.6409], ["O", 0.4081, 0.6554, 0.6048], ["O", 0.624, 0.7408, 0.6507], ["Sc", 0.466, 0.0912, 0.8416], ["O", 0.4194, 0.0386, 0.7127], ["Ti", 0.0819, 0.7871, 0.8395], ["O", 0.914, 0.0054, 0.9137], ["O", 0.092, 0.6136, 0.4853], ["O", 0.1424, 0.1397, 0.4954], ["O", 0.4448, 0.4821, 0.6721], ["O", 0.8951, 0.3558, 0.9733], ["Ti", 0.1346, 0.677, 0.6622], ["Ti", 0.6281, 0.1851, 0.5463], ["Ti", 0.6744, 0.2313, 0.6485], ["Ti", 0.4566, 0.5143, 0.9382], ["O", 0.8514, 0.9477, 0.5105], ["O", 0.5627, 0.5074, 0.8891], ["Ti", 0.2028, 0.4311, 0.7818], ["O", 0.3682, 0.4057, 0.5994], ["Ti", 0.9099, 0.3738, 0.5457], ["O", 0.646, 0.44, 0.4875], ["O", 0.6713, 0.1507, 0.7753], ["Ti", 0.6281, 0.4577, 0.5423], ["O", 0.0242, 0.4656, 0.5605], ["O", 0.2478, 0.0127, 0.9392], ["O", 0.4486, 0.9026, 0.5025], ["Sc", 0.568, 0.2778, 0.7858], ["O", 0.7777, 0.4752, 0.5572], ["Ti", 0.83, 0.7423, 0.8421], ["O", 0.6991, 0.4019, 0.79], ["Sc", 0.373, 0.3213, 0.6609], ["O", 0.7267, 0.2405, 0.9103], ["O", 0.2015, 0.3265, 0.6492], ["Ti", 0.9239, 0.8978, 0.5604], ["O", 0.9609, 0.153, 0.7376], ["O", 0.5467, 0.2517, 0.8481], ["O", 0.7858, 0.8589, 0.66], ["O", 0.6655, 0.8757, 0.9627], ["Sc", 0.3825, 0.2697, 0.5538], ["O", 0.3869, 0.4257, 0.9797], ["O", 0.0504, 0.5616, 0.7026], ["O", 0.0776, 0.0998, 0.9744], ["O", 0.3132, 0.0194, 0.8523], ["O", 0.3287, 0.5874, 0.9249], ["O", 0.9467, 0.7558, 0.5553], ["O", 0.3358, 0.8794, 0.5758], ["Ti", 0.106, 0.1582, 0.552], ["Ti", 0.8214, 0.113, 0.8918], ["O", 0.3575, 0.1469, 0.6407], ["Ti", 0.0191, 0.2953, 0.8478], ["O", 0.774, 0.9122, 0.5825], ["O", 0.5481, 0.3178, 0.551], ["O", 0.1119, 0.8235, 0.9423], ["Ti", 0.3562, 0.9458, 0.9118], ["O", 0.1182, 0.3575, 0.7435], ["Sc", 0.1863, 0.4275, 0.5919], ["O", 0.3867, 0.6353, 0.7529], ["O", 0.5724, 0.6611, 0.4593], ["O", 0.5416, 0.6166, 0.9625], ["O", 0.5755, 0.8654, 0.5681], ["O", 0.631, 0.048, 0.5092], ["O", 0.2012, 0.0733, 0.7723], ["O", 0.1684, 0.7766, 0.5368], ["Ti", 0.4854, 0.0912, 0.6665], ["O", 0.3561, 0.4212, 0.782], ["O", 0.1953, 0.0628, 0.5874], ["O", 0.5234, 0.251, 0.6485], ["O", 0.605, 0.4844, 0.6061], ["O", 0.9402, 0.2257, 0.8934], ["O", 0.1457, 0.3711, 0.8268], ["O", 0.1499, 0.5812, 0.7779], ["O", 0.3608, 0.6998, 0.5176], ["Sc", 0.9773, 0.6219, 0.752], ["O", 0.9912, 0.3491, 0.6815], ["O", 0.6332, 0.1299, 0.6898], ["O", 0.5787, 0.9861, 0.8223], ["O", 0.2658, 0.4773, 0.7138], ["Sc", 0.7654, 0.4781, 0.6204], ["O", 0.7264, 0.7294, 0.8876], ["O", 0.4526, 0.9058, 0.9564], ["O", 0.1899, 0.7547, 0.6174], ["O", 0.4292, 0.1668, 0.7861], ["O", 0.7849, 0.859, 0.8089], ["Ti", 0.1739, 0.0353, 0.8288], ["O", 0.7728, 0.5201, 0.9352], ["Ti", 0.6122, 0.33, 0.8894], ["O", 0.8638, 0.3413, 0.6055], ["O", 0.7082, 0.0111, 0.908], ["O", 0.1488, 0.6293, 0.9704], ["Sc", 0.0756, 0.979, 0.9252], ["O", 0.7892, 0.9815, 0.7507], ["O", 0.737, 0.4128, 0.8686], ["Ti", 0.4044, 0.4927, 0.7345], ["Ti", 0.4497, 0.956, 0.5548], ["Sc", 0.9524, 0.3219, 0.7454], ["Sc", 0.5279, 0.7254, 0.5138], ["O", 0.3112, 0.8052, 0.9029], ["Ti", 0.2986, 0.7029, 0.57], ["Ti", 0.5811, 0.0071, 0.9426], ["O", 0.797, 0.588, 0.8378], ["O", 0.8247, 0.1651, 0.6634], ["O", 0.1083, 0.9265, 0.863], ["O", 0.1573, 0.5324, 0.6408], ["Ti", 0.9332, 0.2541, 0.6426], ["O", 0.0172, 0.9504, 0.7835], ["O", 0.1113, 0.1544, 0.8479], ["O", 0.792, 0.3054, 0.7306], ["O", 0.2162, 0.5743, 0.5638], ["O", 0.7061, 0.3775, 0.6671], ["O", 0.1934, 0.7338, 0.7116], ["Ti", 0.2111, 0.6994, 0.921], ["O", 0.037, 0.1804, 0.6156], ["O", 0.5847, 0.1171, 0.9772], ["O", 0.9781, 0.9351, 0.7091], ["O", 0.8982, 0.4025, 0.4883], ["O", 0.3608, 0.3188, 0.4988], ["Ti", 0.3351, 0.1308, 0.7442], ["O", 0.6881, 0.7962, 0.5043], ["O", 0.9031, 0.4859, 0.77], ["O", 0.5466, 0.5804, 0.5397], ["O", 0.3416, 0.2548, 0.7163], ["Ti", 0.7032, 0.5696, 0.8895], ["Sc", 0.778, 0.1357, 0.7245], ["Ti", 0.1287, 0.4336, 0.6879], ["O", 0.9987, 0.9267, 0.6126], ["O", 0.2061, 0.2733, 0.5632], ["Ti", 0.2448, 0.6943, 0.7612], ["O", 0.7026, 0.575, 0.7161], ["O", 0.8848, 0.8471, 0.9759], ["O", 0.5281, 0.3457, 0.9347], ["Sc", 0.0644, 0.6365, 0.5441], ["O", 0.1585, 0.077, 0.6941], ["O", 0.745, 0.2488, 0.5219], ["O", 0.6794, 0.1643, 0.5966]]}, "definitions": "The barrier for holes is the channel's valence edge less the insulator's, and that for electrons is the insulator's conduction edge less the channel's. By our own rule, the glass's valence edge passes over one filled level for every 20 anions, which in oxides usually puts it 0.2 to 0.7 eV under the highest, and with nitrogen can put it further. Its conduction edge passes over up to as many empty levels that are spread over fewer than ten atoms.", "run_times": ["r²SCAN and HSE06 on the channel's crystal in our DFT code (8 atoms): 118 s on 16 vCPUs (AMD EPYC).", "melt, quench and vibrations of the glass with PET-MAD, 6 runs (114 atoms): 959 to 2,454 s each on 4 vCPUs (AMD EPYC, Intel Xeon).", "r²SCAN relaxation of the glass in our DFT code, 6 runs (114 atoms): 148 to 847 s each on 16 vCPUs (AMD EPYC).", "levels of the glass in our DFT code, once with HSE06 and twice with dielectric-dependent PBE0, 6 runs (114 atoms): 301 to 576 s each on 16 vCPUs (AMD EPYC, Intel Xeon).", "melt and quench of the insulator on the channel with PET-MAD, 10 runs (251 atoms): 640 to 1,370 s each on 16 vCPUs (AMD EPYC, Intel Xeon).", "r²SCAN relaxation of the stack in our DFT code, 10 runs (251 atoms): 369 to 753 s each on 16 vCPUs (AMD EPYC, Intel Xeon)."]}